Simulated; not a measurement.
{"formula": "BaGa2Ge2O8", "space_group": "P2_1/c", "property": "permittivity and refractive index", "units": {}, "notes": ["The starting structure is a measured one from the Crystallography Open Database, with 52 atoms in the primitive cell.", "A method without structure_from relaxed the crystal itself. Its time sums all of its runs on this crystal, with any search of magnetic orders. A method with structure_from starts from that ground state, whose runs its time leaves out, and so does one with relaxed_again_from, which then relaxes the crystal by its own method. Runs on elements and free atoms, which many crystals share, are mostly left out too. Machines differ, so like runs' times can differ severalfold. K-points are counted before symmetry."], "notes_on_several_methods": [{"methods": ["B3LYP", "HSE06", "HSE06+D3", "HSEsol", "PBE0", "r²SCAN0", "r²SCANh"], "note": "The force constants come from a coarser k-mesh than usual, and are corrected by the change that r²SCAN shows between the two."}], "calculated": {"the local density approximation": [{"method": "LDA", "program": "dft", "structure_from": "LDA", "calculation": "the dielectric response", "qualified_as": {"refractive index": "of the electrons alone, at long wavelengths", "birefringence": "of the electrons alone, at long wavelengths; in size"}, "values": {"static permittivity": 7.57, "electronic permittivity": 3.11, "refractive index": 1.76, "birefringence": 0.0248}, "details": {"static permittivity": "a mean over directions, with 7.72 along a, 7.38 across it in the plane of a and b, and 7.61 normal to that of the calculated P2_1/c cell", "electronic permittivity": "a mean over directions, with 3.12 along a, 3.15 across it in the plane of a and b, and 3.07 normal to that of the calculated P2_1/c cell", "refractive index": "a mean over directions, with 1.77 along a, 1.78 across it in the plane of a and b, and 1.75 normal to that of the calculated P2_1/c cell"}, "vCPU_hours": 2.0, "longest_run": "LDA DFPT Γ-point phonons, permittivity and Born charges with their ground state (52 atoms, 16 k-points, further k-points of its own for the field's response): 7.7 min on 16 vCPUs (Intel Xeon)"}], "GGAs": [{"method": "BLYP", "program": "dft", "structure_from": "BLYP", "calculation": "the dielectric response", "qualified_as": {"refractive index": "of the electrons alone, at long wavelengths", "birefringence": "of the electrons alone, at long wavelengths; in size"}, "values": {"static permittivity": 8.08, "electronic permittivity": 3.03, "refractive index": 1.74, "birefringence": 0.0275}, "details": {"static permittivity": "a mean over directions, with 8.17 along a, 7.8 across it in the plane of a and b, and 8.27 normal to that of the calculated P2_1/c cell", "electronic permittivity": "a mean over directions, with 3.05 along a, 3.08 across it in the plane of a and b, and 2.98 normal to that of the calculated P2_1/c cell", "refractive index": "a mean over directions, with 1.75 along a, 1.75 across it in the plane of a and b, and 1.73 normal to that of the calculated P2_1/c cell"}, "vCPU_hours": 1.7, "longest_run": "BLYP DFPT Γ-point phonons, permittivity and Born charges with their ground state (52 atoms, 16 k-points, further k-points of its own for the field's response): 6.3 min on 16 vCPUs (Intel Xeon)"}, {"method": "PBE", "program": "dft", "structure_from": "PBE", "calculation": "the dielectric response", "qualified_as": {"refractive index": "of the electrons alone, at long wavelengths", "birefringence": "of the electrons alone, at long wavelengths; in size"}, "values": {"static permittivity": 8.07, "electronic permittivity": 3.07, "refractive index": 1.75, "birefringence": 0.0274}, "details": {"static permittivity": "a mean over directions, with 8.18 along a, 7.83 across it in the plane of a and b, and 8.2 normal to that of the calculated P2_1/c cell", "electronic permittivity": "a mean over directions, with 3.08 along a, 3.11 across it in the plane of a and b, and 3.02 normal to that of the calculated P2_1/c cell", "refractive index": "a mean over directions, with 1.76 along a, 1.76 across it in the plane of a and b, and 1.74 normal to that of the calculated P2_1/c cell"}, "vCPU_hours": 38, "longest_run": "PBE DFPT Γ-point phonons, permittivity and Born charges with their ground state (52 atoms, 16 k-points, 64-point k-mesh for the field's response in a reduced basis): 2.4 h on 16 vCPUs (Intel Xeon)"}, {"method": "PBEsol", "program": "dft", "structure_from": "PBEsol", "calculation": "the dielectric response", "qualified_as": {"refractive index": "of the electrons alone, at long wavelengths", "birefringence": "of the electrons alone, at long wavelengths; in size"}, "values": {"static permittivity": 7.85, "electronic permittivity": 3.11, "refractive index": 1.76, "birefringence": 0.0269}, "details": {"static permittivity": "a mean over directions, with 7.98 along a, 7.64 across it in the plane of a and b, and 7.92 normal to that of the calculated P2_1/c cell", "electronic permittivity": "a mean over directions, with 3.12 along a, 3.15 across it in the plane of a and b, and 3.06 normal to that of the calculated P2_1/c cell", "refractive index": "a mean over directions, with 1.77 along a, 1.78 across it in the plane of a and b, and 1.75 normal to that of the calculated P2_1/c cell"}, "vCPU_hours": 1.1, "longest_run": "PBEsol DFPT Γ-point phonons, permittivity and Born charges with their ground state (52 atoms, 16 k-points, further k-points of its own for the field's response): 4.1 min on 16 vCPUs (AMD EPYC)"}, {"method": "revPBE", "program": "dft", "structure_from": "revPBE", "calculation": "the dielectric response", "qualified_as": {"refractive index": "of the electrons alone, at long wavelengths", "birefringence": "of the electrons alone, at long wavelengths; in size"}, "values": {"static permittivity": 8.43, "electronic permittivity": 3.03, "refractive index": 1.74, "birefringence": 0.0289}, "details": {"static permittivity": "a mean over directions, with 8.53 along a, 8.09 across it in the plane of a and b, and 8.67 normal to that of the calculated P2_1/c cell", "electronic permittivity": "a mean over directions, with 3.04 along a, 3.07 across it in the plane of a and b, and 2.97 normal to that of the calculated P2_1/c cell", "refractive index": "a mean over directions, with 1.74 along a, 1.75 across it in the plane of a and b, and 1.72 normal to that of the calculated P2_1/c cell"}, "vCPU_hours": 1.1, "longest_run": "revPBE DFPT Γ-point phonons, permittivity and Born charges with their ground state (52 atoms, 16 k-points, further k-points of its own for the field's response): 4.0 min on 16 vCPUs (AMD EPYC)"}, {"method": "RPBE", "program": "dft", "structure_from": "RPBE", "calculation": "the dielectric response", "qualified_as": {"refractive index": "of the electrons alone, at long wavelengths", "birefringence": "of the electrons alone, at long wavelengths; in size"}, "values": {"static permittivity": 8.55, "electronic permittivity": 3.02, "refractive index": 1.74, "birefringence": 0.029}, "details": {"static permittivity": "a mean over directions, with 8.65 along a, 8.19 across it in the plane of a and b, and 8.82 normal to that of the calculated P2_1/c cell", "electronic permittivity": "a mean over directions, with 3.04 along a, 3.07 across it in the plane of a and b, and 2.97 normal to that of the calculated P2_1/c cell", "refractive index": "a mean over directions, with 1.74 along a, 1.75 across it in the plane of a and b, and 1.72 normal to that of the calculated P2_1/c cell"}, "vCPU_hours": 2.3, "longest_run": "RPBE DFPT Γ-point phonons, permittivity and Born charges with their ground state (52 atoms, 16 k-points, further k-points of its own for the field's response): 8.5 min on 16 vCPUs (Intel Xeon)"}], "GGAs with dispersion forces": [{"method": "PBE+D3", "program": "dft", "structure_from": "PBE+D3", "calculation": "the dielectric response", "qualified_as": {"refractive index": "of the electrons alone, at long wavelengths", "birefringence": "of the electrons alone, at long wavelengths; in size"}, "values": {"static permittivity": 7.76, "electronic permittivity": 3.1, "refractive index": 1.76, "birefringence": 0.0282}, "details": {"static permittivity": "a mean over directions, with 7.8 along a, 7.7 across it in the plane of a and b, and 7.77 normal to that of the calculated P2_1/c cell", "electronic permittivity": "a mean over directions, with 3.12 along a, 3.14 across it in the plane of a and b, and 3.04 normal to that of the calculated P2_1/c cell", "refractive index": "a mean over directions, with 1.77 along a, 1.77 across it in the plane of a and b, and 1.74 normal to that of the calculated P2_1/c cell"}, "vCPU_hours": 25, "longest_run": "PBE+D3 DFPT Γ-point phonons, permittivity and Born charges with their ground state (52 atoms, 16 k-points, 64-point k-mesh for the field's response in a reduced basis): 95 min on 16 vCPUs (Intel Xeon)"}, {"method": "revPBE+D3", "program": "dft", "structure_from": "revPBE+D3", "calculation": "the dielectric response", "qualified_as": {"refractive index": "of the electrons alone, at long wavelengths", "birefringence": "of the electrons alone, at long wavelengths; in size"}, "values": {"static permittivity": 7.75, "electronic permittivity": 3.09, "refractive index": 1.76, "birefringence": 0.032}, "details": {"static permittivity": "a mean over directions, with 7.69 along a, 7.88 across it in the plane of a and b, and 7.69 normal to that of the calculated P2_1/c cell", "electronic permittivity": "a mean over directions, with 3.13 along a, 3.13 across it in the plane of a and b, and 3.02 normal to that of the calculated P2_1/c cell", "refractive index": "a mean over directions, with 1.77 along a, 1.77 across it in the plane of a and b, and 1.74 normal to that of the calculated P2_1/c cell"}, "vCPU_hours": 0.99, "longest_run": "revPBE+D3 DFPT Γ-point phonons, permittivity and Born charges with their ground state (52 atoms, 16 k-points, further k-points of its own for the field's response): 3.7 min on 16 vCPUs (AMD EPYC)"}], "meta-GGAs": [{"method": "r²SCAN", "program": "dft", "structure_from": "r²SCAN", "calculation": "the dielectric response", "qualified_as": {"refractive index": "of the electrons alone, at long wavelengths", "birefringence": "of the electrons alone, at long wavelengths; in size"}, "values": {"static permittivity": 7.23, "electronic permittivity": 2.88, "refractive index": 1.7, "birefringence": 0.0224}, "details": {"static permittivity": "a mean over directions, with 7.3 along a, 7.09 across it in the plane of a and b, and 7.3 normal to that of the calculated P2_1/c cell", "electronic permittivity": "a mean over directions, with 2.89 along a, 2.91 across it in the plane of a and b, and 2.84 normal to that of the calculated P2_1/c cell", "refractive index": "a mean over directions, with 1.7 along a, 1.71 across it in the plane of a and b, and 1.68 normal to that of the calculated P2_1/c cell"}, "vCPU_hours": 1.3, "longest_run": "r²SCAN DFPT Γ-point phonons, permittivity and Born charges with their ground state (52 atoms, 16 k-points, further k-points of its own for the field's response): 4.8 min on 16 vCPUs (AMD EPYC)"}, {"method": "r²SCAN", "program": "dft", "structure_from": "r²SCAN+rVV10", "calculation": "the dielectric response", "qualified_as": {"refractive index": "of the electrons alone, at long wavelengths", "birefringence": "of the electrons alone, at long wavelengths; in size"}, "values": {"electronic permittivity": 2.91, "refractive index": 1.71, "birefringence": 0.0232}, "details": {"electronic permittivity": "a mean over directions, with 2.93 along a, 2.94 across it in the plane of a and b, and 2.86 normal to that of the calculated P2_1/c cell", "refractive index": "a mean over directions, with 1.71 along a, 1.71 across it in the plane of a and b, and 1.69 normal to that of the calculated P2_1/c cell"}, "vCPU_hours": 7.4, "longest_run": "r²SCAN+rVV10 finite-difference Γ-point phonons with their ground state (52 atoms, 16 k-points): 26 min on 16 vCPUs (Intel Xeon)", "time_is_shared_with": ["r²SCAN+rVV10"]}, {"method": "r²SCAN", "program": "dft", "structure_from": "r²SCAN+D4", "calculation": "the dielectric response", "qualified_as": {"refractive index": "of the electrons alone, at long wavelengths", "birefringence": "of the electrons alone, at long wavelengths; in size"}, "values": {"electronic permittivity": 2.89, "refractive index": 1.7, "birefringence": 0.0226}, "details": {"electronic permittivity": "a mean over directions, with 2.91 along a, 2.93 across it in the plane of a and b, and 2.85 normal to that of the calculated P2_1/c cell", "refractive index": "a mean over directions, with 1.71 along a, 1.71 across it in the plane of a and b, and 1.69 normal to that of the calculated P2_1/c cell"}, "vCPU_hours": 4.0, "longest_run": "r²SCAN+D4 finite-difference Γ-point phonons with their ground state (52 atoms, 16 k-points): 14 min on 16 vCPUs (AMD EPYC)", "time_is_shared_with": ["r²SCAN+D4"]}, {"method": "r²SCAN+D3", "program": "dft", "structure_from": "r²SCAN+D3", "calculation": "the dielectric response", "qualified_as": {"refractive index": "of the electrons alone, at long wavelengths", "birefringence": "of the electrons alone, at long wavelengths; in size"}, "values": {"static permittivity": 7.13, "electronic permittivity": 2.9, "refractive index": 1.7, "birefringence": 0.0226}, "details": {"static permittivity": "a mean over directions, with 7.16 along a, 7.07 across it in the plane of a and b, and 7.15 normal to that of the calculated P2_1/c cell", "electronic permittivity": "a mean over directions, with 2.91 along a, 2.93 across it in the plane of a and b, and 2.85 normal to that of the calculated P2_1/c cell", "refractive index": "a mean over directions, with 1.71 along a, 1.71 across it in the plane of a and b, and 1.69 normal to that of the calculated P2_1/c cell"}, "vCPU_hours": 5.1, "longest_run": "r²SCAN+D3 DFPT Γ-point phonons, permittivity and Born charges with their ground state (52 atoms, 16 k-points, further k-points of its own for the field's response): 19 min on 16 vCPUs (Intel Xeon)"}, {"method": "r²SCAN+D4", "program": "dft", "structure_from": "r²SCAN+D4", "calculation": "the dielectric response", "values": {"static permittivity": 7.12}, "details": {"static permittivity": "a mean over directions, with 7.15 along a, 7.07 across it in the plane of a and b, and 7.15 normal to that of the calculated P2_1/c cell"}, "vCPU_hours": 4.0, "longest_run": "r²SCAN+D4 finite-difference Γ-point phonons with their ground state (52 atoms, 16 k-points): 14 min on 16 vCPUs (AMD EPYC)", "time_is_shared_with": ["r²SCAN"]}, {"method": "r²SCAN+rVV10", "program": "dft", "structure_from": "r²SCAN+rVV10", "calculation": "the dielectric response", "values": {"static permittivity": 7.1}, "details": {"static permittivity": "a mean over directions, with 7.08 along a, 7.13 across it in the plane of a and b, and 7.09 normal to that of the calculated P2_1/c cell"}, "vCPU_hours": 7.4, "longest_run": "r²SCAN+rVV10 finite-difference Γ-point phonons with their ground state (52 atoms, 16 k-points): 26 min on 16 vCPUs (Intel Xeon)", "time_is_shared_with": ["r²SCAN"]}], "hybrid functionals": [{"method": "B3LYP", "program": "dft", "structure_from": "B3LYP", "calculation": "the dielectric response", "qualified_as": {"refractive index": "of the electrons alone, at long wavelengths", "birefringence": "of the electrons alone, at long wavelengths; in size"}, "values": {"static permittivity": 7.32, "electronic permittivity": 2.74, "refractive index": 1.66, "birefringence": 0.0225}, "details": {"static permittivity": "a mean over directions, with 7.39 along a, 7.03 across it in the plane of a and b, and 7.54 normal to that of the calculated P2_1/c cell", "electronic permittivity": "a mean over directions, with 2.75 along a, 2.78 across it in the plane of a and b, and 2.7 normal to that of the calculated P2_1/c cell", "refractive index": "a mean over directions, with 1.66 along a, 1.67 across it in the plane of a and b, and 1.64 normal to that of the calculated P2_1/c cell"}, "vCPU_hours": 112, "longest_run": "B3LYP DFPT Γ-point phonons with their ground state (52 atoms, 4 k-points): 2.9 h on 32 vCPUs (Intel Xeon)"}, {"method": "HSE06", "program": "dft", "structure_from": "HSE06", "calculation": "the dielectric response", "qualified_as": {"refractive index": "of the electrons alone, at long wavelengths", "birefringence": "of the electrons alone, at long wavelengths; in size"}, "values": {"static permittivity": 7.27, "electronic permittivity": 2.74, "refractive index": 1.65, "birefringence": 0.0221}, "details": {"static permittivity": "a mean over directions, with 7.36 along a, 7.01 across it in the plane of a and b, and 7.45 normal to that of the calculated P2_1/c cell", "electronic permittivity": "a mean over directions, with 2.75 along a, 2.77 across it in the plane of a and b, and 2.7 normal to that of the calculated P2_1/c cell", "refractive index": "a mean over directions, with 1.66 along a, 1.66 across it in the plane of a and b, and 1.64 normal to that of the calculated P2_1/c cell"}, "vCPU_hours": 20, "longest_run": "HSE06 DFPT permittivity and Born charges with their ground state (52 atoms, 4 k-points): 23 min on 32 vCPUs (AMD EPYC)"}, {"method": "HSE06+D3", "program": "dft", "structure_from": "HSE06+D3", "calculation": "the dielectric response", "qualified_as": {"refractive index": "of the electrons alone, at long wavelengths", "birefringence": "of the electrons alone, at long wavelengths; in size"}, "values": {"static permittivity": 6.96, "electronic permittivity": 2.77, "refractive index": 1.66, "birefringence": 0.022}, "details": {"static permittivity": "a mean over directions, with 6.99 along a, 6.88 across it in the plane of a and b, and 7.02 normal to that of the calculated P2_1/c cell", "electronic permittivity": "a mean over directions, with 2.78 along a, 2.8 across it in the plane of a and b, and 2.73 normal to that of the calculated P2_1/c cell", "refractive index": "a mean over directions, with 1.67 along a, 1.67 across it in the plane of a and b, and 1.65 normal to that of the calculated P2_1/c cell"}, "vCPU_hours": 18, "longest_run": "HSE06+D3 DFPT Γ-point phonons with their ground state (52 atoms, 4 k-points): 15 min on 32 vCPUs (Intel Xeon)"}, {"method": "HSEsol", "program": "dft", "structure_from": "HSEsol", "calculation": "the dielectric response", "qualified_as": {"refractive index": "of the electrons alone, at long wavelengths", "birefringence": "of the electrons alone, at long wavelengths; in size"}, "values": {"static permittivity": 7.1, "electronic permittivity": 2.77, "refractive index": 1.66, "birefringence": 0.0217}, "details": {"static permittivity": "a mean over directions, with 7.19 along a, 6.87 across it in the plane of a and b, and 7.26 normal to that of the calculated P2_1/c cell", "electronic permittivity": "a mean over directions, with 2.78 along a, 2.8 across it in the plane of a and b, and 2.73 normal to that of the calculated P2_1/c cell", "refractive index": "a mean over directions, with 1.67 along a, 1.67 across it in the plane of a and b, and 1.65 normal to that of the calculated P2_1/c cell"}, "vCPU_hours": 73, "longest_run": "HSEsol DFPT Γ-point phonons with their ground state (52 atoms, 4 k-points): 1.7 h on 32 vCPUs (AMD EPYC)"}, {"method": "PBE0", "program": "dft", "structure_from": "PBE0", "calculation": "the dielectric response", "qualified_as": {"refractive index": "of the electrons alone, at long wavelengths", "birefringence": "of the electrons alone, at long wavelengths; in size"}, "values": {"static permittivity": 7.23, "electronic permittivity": 2.73, "refractive index": 1.65, "birefringence": 0.022}, "details": {"static permittivity": "a mean over directions, with 7.3 along a, 6.97 across it in the plane of a and b, and 7.4 normal to that of the calculated P2_1/c cell", "electronic permittivity": "a mean over directions, with 2.74 along a, 2.77 across it in the plane of a and b, and 2.69 normal to that of the calculated P2_1/c cell", "refractive index": "a mean over directions, with 1.66 along a, 1.66 across it in the plane of a and b, and 1.64 normal to that of the calculated P2_1/c cell"}, "vCPU_hours": 75, "longest_run": "PBE0 DFPT Γ-point phonons with their ground state (52 atoms, 4 k-points): 2.0 h on 32 vCPUs (AMD EPYC)"}, {"method": "r²SCAN0", "program": "dft", "structure_from": "r²SCAN0", "calculation": "the dielectric response", "qualified_as": {"refractive index": "of the electrons alone, at long wavelengths", "birefringence": "of the electrons alone, at long wavelengths; in size"}, "values": {"static permittivity": 6.79, "electronic permittivity": 2.66, "refractive index": 1.63, "birefringence": 0.0191}, "details": {"static permittivity": "a mean over directions, with 6.86 along a, 6.6 across it in the plane of a and b, and 6.91 normal to that of the calculated P2_1/c cell", "electronic permittivity": "a mean over directions, with 2.67 along a, 2.69 across it in the plane of a and b, and 2.63 normal to that of the calculated P2_1/c cell", "refractive index": "a mean over directions, with 1.63 along a, 1.64 across it in the plane of a and b, and 1.62 normal to that of the calculated P2_1/c cell"}, "vCPU_hours": 72, "longest_run": "r²SCAN0 DFPT Γ-point phonons with their ground state (52 atoms, 4 k-points): 2.0 h on 32 vCPUs (AMD EPYC)"}, {"method": "r²SCANh", "program": "dft", "structure_from": "r²SCANh", "calculation": "the dielectric response", "qualified_as": {"refractive index": "of the electrons alone, at long wavelengths", "birefringence": "of the electrons alone, at long wavelengths; in size"}, "values": {"static permittivity": 7.02, "electronic permittivity": 2.77, "refractive index": 1.67, "birefringence": 0.0205}, "details": {"static permittivity": "a mean over directions, with 7.08 along a, 6.87 across it in the plane of a and b, and 7.11 normal to that of the calculated P2_1/c cell", "electronic permittivity": "a mean over directions, with 2.78 along a, 2.8 across it in the plane of a and b, and 2.74 normal to that of the calculated P2_1/c cell", "refractive index": "a mean over directions, with 1.67 along a, 1.67 across it in the plane of a and b, and 1.65 normal to that of the calculated P2_1/c cell"}, "vCPU_hours": 73, "longest_run": "r²SCANh DFPT Γ-point phonons with their ground state (52 atoms, 4 k-points): 1.9 h on 32 vCPUs (AMD EPYC)"}]}}